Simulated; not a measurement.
{"material": "monolayer ZrNCl on Ti₃C₂Cl₂", "family": "contacts to monolayer semiconductors", "design": {"channel": "ZrNCl", "contact": "Ti3C2Cl2", "face": null}, "system": "monolayer ZrNCl on Ti₃C₂Cl₂", "channel": "ZrNCl", "contact": "Ti₃C₂Cl₂", "contact_structure": "chlorine-ended MXene", "contact_face": "(0001)", "method": "One unstrained sheet on a slab of the contact, relaxed in r²SCAN+rVV10 by our DFT code, with 0.1 eV of Gaussian smearing, from a structure that the learned potential PET-MAD had chosen and relaxed. The free sheet's HSE06 band edges, with spin–orbit shifts from r²SCAN in VASP, are placed by the electrostatic potential at the sheet's innermost atoms. The values are the cells' weighted mean.", "check_against_measurements": {"summary": "Against published spectra of 18 monolayers on clean conductors (such as those of Bruix et al.), hole barriers were 0.20 eV off (root mean square, and 0.64 at worst), and the change from one channel to another 0.13 eV off, while three monolayer transistors' electron barriers (Xing et al. and Liu et al.) were 0.16 to 0.63 eV under the calculated ones. The change from one contact to another is much less sure: in those spectra it was 0.23 eV off, no better than predicting no change (0.20), and in devices, mostly of thicker flakes that were calculated as one sheet, it was 0.34 eV off against 0.42, a gain that rests on one laboratory's series, with only 5 of 14 large calculated changes measured at half their size or more. One more measured contact gave no result, as its relaxation didn't settle. A later comparison, with one spectrum each of MoSSe, WSSe, PtTe₂, phosphorene, arsenene and PbI₂ (such as that of Sakano et al.), was worse: their hole barriers were 0.38 eV off (0.73 for phosphorene), and a change of channel 0.41 eV, against 0.73 for predicting none. Beyond those, only the dichalcogenides of Mo and W, PtSe₂, InSe and GaSe were compared. The other properties, the metallic compounds and most of the other contacts weren't.", "properties": {"electron barrier": {"bar": "missed, with an error of 0.23 eV in a change of contact in spectra, against 0.20 for predicting no change, though it met the bar in devices and, over all the spectra, for a change of channel", "least_change_taken_as_resolved": "0.45 eV"}, "hole barrier": {"bar": "missed, with an error of 0.23 eV in a change of contact in spectra, against 0.20 for predicting no change, though it met the bar in devices and, over all the spectra, for a change of channel", "least_change_taken_as_resolved": "0.45 eV"}}, "failed": {"a barrier's change between two contacts, against spectra": "an error in a change of 0.23 eV, against a bar of 0.40 and 0.20 for predicting no change, though it beat that against devices"}}, "limits": "This is an ideal, clean and static contact to an undoped sheet, unlike a metal that is evaporated straight onto one. The free sheet's edges are moved rigidly, which leaves out the contact's screening of the gap and the mixing of their states. Barriers read from transistors can be far lower. Only pure Fe, Co and Ni have spin, and no charge density wave is looked for, though a contact's free top layer can relax into one. The sheet can shift one thin slab's work function by up to about 0.3 eV.", "definitions": "The electron barrier is the sheet's conduction edge less the Fermi level, and the hole barrier the Fermi level less its valence edge. The spacing is between the two facing planes of atoms. The work of separation parts the two without letting either relax.", "free_sheet": {"structure": "β", "lattice_A": [3.604, 3.604], "ionisation_energy_eV": 7.379, "electron_affinity_eV": 4.498}, "values": {"electron_barrier_eV": 0.274, "hole_barrier_eV": 2.607, "work_function_of_slab_underside_eV": 4.541, "vacuum_level_change_on_adding_sheet_eV": 0.254, "rigid_work_of_separation_J_per_m2": 0.234, "spacing_between_outer_planes_A": 3.271}, "cells": [{"contact_thickness": "1 layer", "contact_strains": [0.0016, 0.0016], "area_A2": 78.73, "weight": 1, "values": {"electron_barrier_eV": 0.274, "hole_barrier_eV": 2.607, "work_function_of_slab_underside_eV": 4.541, "vacuum_level_change_on_adding_sheet_eV": 0.254, "rigid_work_of_separation_J_per_m2": 0.234, "spacing_between_outer_planes_A": 3.271}, "largest_force_eV_per_A": 0.005, "structure_from_learned_potential": {"cell_A": [[-1.802, 9.363, 0.0], [-7.207, -6.242, 0.0], [0.0, 0.0, 31.603]], "symbols": ["Zr", "Zr", "N", "N", "Cl", "Cl", "Zr", "Zr", "N", "N", "Cl", "Cl", "Zr", "Zr", "N", "N", "Cl", "Cl", "Zr", "Zr", "N", "N", "Cl", "Cl", "Zr", "Zr", "N", "N", "Cl", "Cl", "Zr", "Zr", "N", "N", "Cl", "Cl", "Zr", "Zr", "N", "N", "Cl", "Cl", "Cl", "Cl", "Cl", "Cl", "Cl", "Cl", "Cl", "Cl", "Cl", "Ti", "Ti", "Ti", "Ti", "Ti", "Ti", "Ti", "Ti", "Ti", "C", "C", "C", "C", "C", "C", "C", "C", "C", "Ti", "Ti", "Ti", "Ti", "Ti", "Ti", "Ti", "Ti", "Ti", "C", "C", "C", "C", "C", "C", "C", "C", "C", "Ti", "Ti", "Ti", "Ti", "Ti", "Ti", "Ti", "Ti", "Ti", "Cl", "Cl", "Cl", "Cl", "Cl", "Cl", "Cl", "Cl", "Cl"], "positions_A": [[-8.992, -2.956, 22.799], [-7.191, -1.917, 20.18], [-8.992, -2.958, 20.625], [-7.19, -1.918, 22.343], [-8.995, -0.877, 24.602], [-8.994, -0.882, 18.365], [-10.793, 0.165, 22.799], [-8.994, 1.205, 20.179], [-10.793, 0.164, 20.625], [-8.992, 1.204, 22.344], [-10.797, 2.245, 24.603], [-10.794, 2.25, 18.363], [-7.19, 0.165, 22.8], [-5.39, 1.204, 20.179], [-7.192, 0.164, 20.626], [-5.389, 1.204, 22.343], [-7.193, 2.244, 24.602], [-7.196, 2.243, 18.364], [-8.992, 3.286, 22.8], [-7.192, 4.325, 20.179], [-8.992, 3.284, 20.627], [-7.19, 4.324, 22.344], [-8.994, 5.366, 24.602], [-8.986, 5.362, 18.364], [-3.586, 0.166, 22.8], [-1.785, 1.204, 20.178], [-3.586, 0.165, 20.626], [-1.784, 1.204, 22.344], [-3.589, 2.245, 24.602], [-3.591, 2.248, 18.362], [-5.388, 3.286, 22.799], [-3.588, 4.325, 20.178], [-5.389, 3.285, 20.624], [-3.586, 4.325, 22.342], [-5.391, 5.365, 24.602], [-5.384, 5.369, 18.363], [-7.189, 6.406, 22.8], [-5.389, 7.447, 20.18], [-7.189, 6.405, 20.626], [-5.388, 7.446, 22.343], [-7.193, 8.486, 24.602], [-7.191, 8.489, 18.376], [-1.198, 6.248, 15.014], [-3.604, 4.164, 15.022], [-0.605, 3.128, 15.015], [-6.001, 2.08, 15.017], [-3.002, 1.037, 15.018], [-0.001, 0.002, 15.023], [-5.407, -1.041, 15.001], [-4.208, 7.28, 15.018], [-6.613, 5.203, 15.017], [-7.806, 1.737, 13.324], [-3.003, 5.897, 13.324], [-7.208, -1.384, 13.319], [-5.404, 3.817, 13.324], [-2.403, 2.777, 13.324], [-6.607, -4.506, 13.325], [-4.803, 0.696, 13.32], [-1.801, -0.346, 13.326], [-4.203, -2.427, 13.32], [-6.606, 0.349, 12.28], [-1.803, 4.508, 12.281], [-6.007, -2.775, 12.28], [-4.204, 2.429, 12.281], [-1.202, 1.387, 12.283], [-7.207, 3.469, 12.283], [-3.602, -0.694, 12.281], [-2.402, 7.629, 12.283], [-4.804, 5.547, 12.281], [-1.201, 6.244, 11.01], [-3.603, 4.163, 11.011], [-0.601, 3.122, 11.01], [-6.006, 2.083, 11.01], [-3.002, 1.042, 11.01], [0.0, 0.002, 11.01], [-5.405, -1.038, 11.009], [-4.203, 7.284, 11.01], [-6.607, 5.203, 11.01], [-7.808, 1.734, 9.739], [-3.003, 5.895, 9.739], [-7.207, -1.387, 9.739], [-5.406, 3.814, 9.739], [-2.402, 2.774, 9.739], [-6.607, -4.508, 9.739], [-4.805, 0.694, 9.739], [-1.802, -0.347, 9.739], [-4.204, -2.427, 9.739], [-6.607, 0.347, 8.697], [-1.802, 4.508, 8.697], [-6.006, -2.774, 8.697], [-4.204, 2.427, 8.697], [-1.201, 1.387, 8.697], [-7.207, 3.468, 8.697], [-3.604, -0.694, 8.697], [-2.402, 7.629, 8.697], [-4.805, 5.548, 8.697], [-1.201, 6.242, 7.0], [-3.604, 4.161, 7.0], [-0.601, 3.121, 7.0], [-6.006, 2.081, 7.0], [-3.003, 1.04, 7.0], [0.0, 0.0, 7.0], [-5.406, -1.04, 7.0], [-4.204, 7.282, 7.0], [-6.607, 5.201, 7.0]]}, "structure_after_dft": {"cell_A": [[-1.802, 9.363, 0.0], [-7.207, -6.242, 0.0], [0.0, 0.0, 31.603]], "symbols": ["Zr", "Zr", "N", "N", "Cl", "Cl", "Zr", "Zr", "N", "N", "Cl", "Cl", "Zr", "Zr", "N", "N", "Cl", "Cl", "Zr", "Zr", "N", "N", "Cl", "Cl", "Zr", "Zr", "N", "N", "Cl", "Cl", "Zr", "Zr", "N", "N", "Cl", "Cl", "Zr", "Zr", "N", "N", "Cl", "Cl", "Cl", "Cl", "Cl", "Cl", "Cl", "Cl", "Cl", "Cl", "Cl", "Ti", "Ti", "Ti", "Ti", "Ti", "Ti", "Ti", "Ti", "Ti", "C", "C", "C", "C", "C", "C", "C", "C", "C", "Ti", "Ti", "Ti", "Ti", "Ti", "Ti", "Ti", "Ti", "Ti", "C", "C", "C", "C", "C", "C", "C", "C", "C", "Ti", "Ti", "Ti", "Ti", "Ti", "Ti", "Ti", "Ti", "Ti", "Cl", "Cl", "Cl", "Cl", "Cl", "Cl", "Cl", "Cl", "Cl"], "positions_A": [[-8.992, -2.957, 22.733], [-7.19, -1.917, 20.115], [-8.992, -2.958, 20.564], [-7.19, -1.917, 22.279], [-8.992, -0.876, 24.537], [-8.996, -0.885, 18.307], [-10.794, 0.164, 22.733], [-8.992, 1.205, 20.113], [-10.793, 0.165, 20.564], [-8.992, 1.205, 22.28], [-10.794, 2.245, 24.537], [-10.793, 2.252, 18.303], [-7.191, 0.164, 22.733], [-5.389, 1.205, 20.114], [-7.192, 0.164, 20.564], [-5.389, 1.205, 22.279], [-7.19, 2.245, 24.537], [-7.198, 2.243, 18.305], [-8.992, 3.285, 22.734], [-7.191, 4.325, 20.113], [-8.992, 3.285, 20.566], [-7.19, 4.326, 22.28], [-8.992, 5.366, 24.537], [-8.984, 5.359, 18.307], [-3.586, 0.165, 22.733], [-1.784, 1.204, 20.112], [-3.586, 0.166, 20.564], [-1.784, 1.205, 22.28], [-3.587, 2.245, 24.537], [-3.59, 2.25, 18.303], [-5.388, 3.286, 22.733], [-3.586, 4.325, 20.112], [-5.389, 3.286, 20.563], [-3.586, 4.325, 22.279], [-5.388, 5.366, 24.537], [-5.381, 5.368, 18.304], [-7.19, 6.406, 22.733], [-5.388, 7.447, 20.114], [-7.189, 6.405, 20.564], [-5.388, 7.447, 22.279], [-7.19, 8.487, 24.537], [-7.191, 8.49, 18.321], [-1.196, 6.248, 15.034], [-3.603, 4.163, 15.046], [-0.605, 3.128, 15.034], [-5.998, 2.079, 15.037], [-3.001, 1.034, 15.039], [0.0, 0.001, 15.046], [-5.406, -1.043, 15.017], [-4.207, 7.277, 15.039], [-6.614, 5.201, 15.037], [-7.807, 1.735, 13.343], [-3.003, 5.895, 13.344], [-7.208, -1.386, 13.337], [-5.405, 3.815, 13.344], [-2.403, 2.774, 13.344], [-6.608, -4.508, 13.343], [-4.804, 0.694, 13.339], [-1.801, -0.348, 13.344], [-4.204, -2.429, 13.339], [-6.606, 0.348, 12.318], [-1.804, 4.508, 12.32], [-6.007, -2.775, 12.318], [-4.204, 2.429, 12.32], [-1.202, 1.387, 12.322], [-7.207, 3.469, 12.321], [-3.602, -0.694, 12.319], [-2.402, 7.629, 12.322], [-4.804, 5.547, 12.32], [-1.202, 6.242, 11.053], [-3.604, 4.161, 11.054], [-0.601, 3.12, 11.054], [-6.006, 2.081, 11.054], [-3.002, 1.04, 11.054], [-0.0, 0.0, 11.054], [-5.405, -1.04, 11.052], [-4.203, 7.282, 11.054], [-6.607, 5.201, 11.054], [-7.808, 1.734, 9.787], [-3.003, 5.895, 9.787], [-7.207, -1.387, 9.787], [-5.406, 3.814, 9.787], [-2.402, 2.774, 9.787], [-6.607, -4.508, 9.787], [-4.805, 0.694, 9.787], [-1.802, -0.347, 9.787], [-4.204, -2.427, 9.787], [-6.607, 0.347, 8.766], [-1.802, 4.508, 8.766], [-6.006, -2.774, 8.766], [-4.204, 2.427, 8.766], [-1.201, 1.387, 8.766], [-7.207, 3.468, 8.766], [-3.604, -0.694, 8.766], [-2.402, 7.629, 8.766], [-4.805, 5.548, 8.766], [-1.201, 6.242, 7.068], [-3.604, 4.161, 7.068], [-0.601, 3.121, 7.068], [-6.006, 2.081, 7.068], [-3.003, 1.04, 7.068], [0.0, 0.0, 7.068], [-5.406, -1.04, 7.068], [-4.204, 7.282, 7.068], [-6.607, 5.201, 7.068]]}}], "notes_on_the_results": {"notes": ["in the slab's own method the sheet's conduction edge lies at +0.02 eV from the Fermi level, so with 0.1 eV of smearing electrons enter that band and hold the Fermi level there; the electron barrier uses HSE06's edge with its spin–orbit shift, which lies at +0.26 eV from that one"]}, "run_times": ["starting structure from the learned potential PET-MAD (105 atoms): 37 s on 16 vCPUs (AMD EPYC).", "r²SCAN+rVV10 relaxation in our DFT code (105 atoms): 328 s on 60 vCPUs (Intel Xeon).", "r²SCAN+rVV10 single point in our DFT code (105 atoms): 240 s on 60 vCPUs (AMD EPYC).", "r²SCAN+rVV10 single points on the whole and its two parts in our DFT code (105 atoms): 77 s on 60 vCPUs (AMD EPYC)."]}